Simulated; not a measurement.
{"formula": "HgInSBr", "space_group": "P3m1", "property": "effective masses", "method": {"name": "r²SCAN+rVV10 without spin–orbit coupling or phonons, as the bare bands' conductivity masses, averaged over each edge's carriers at 300 K", "program": "The DFT code and BoltzTraP2 26.3.1", "known_error": "In our tests against HSE06 with spin–orbit coupling, r²SCAN's mean masses were 8% off for the electrons of 12 semiconductors and 13% off for the holes of nine, which were mostly too light."}, "notes": ["A carrier's mass is the harmonic mean over directions.", "The distance to the next band is the least at one k-point, among the states within 0.1 eV of the edge.", "Spin–orbit coupling on its heavy atoms can change the masses markedly.", "The remaining notes are on the crystal's structure and ground state.", "The gap in r²SCAN+rVV10 is typically 20 to 30% too narrow, by our tests."], "structure": {"cell": {"a": 3.901, "c": 8.527}, "sites": [["Hg", "1a", 0, 0, 0], ["In", "1a", 0, 0, 0.3107], ["S", "1b", "1/3", "2/3", 0.4432], ["Br", "1c", "2/3", "1/3", 0.7998]], "relaxed_in": "r²SCAN+rVV10", "starting_structure": "a calculated one from the Alexandria database"}, "values": {"electron_mass_mₑ": 0.21, "electron_masses_by_direction_mₑ": {"in the ab plane": 0.22, "along c": 0.19}, "electron_density_of_states_mass_mₑ": 0.2, "effective_density_of_conduction_states_at_300_K_per_cm3": 2.3e+18, "conduction_bottom_at": "A", "distance_to_the_next_conduction_band_eV": 2.48, "hole_mass_mₑ": 0.62, "hole_masses_by_direction_mₑ": {"in the ab plane": 4.5, "along c": 0.23}, "hole_density_of_states_mass_mₑ": 2.2, "effective_density_of_valence_states_at_300_K_per_cm3": 8.2e+19, "valence_top_at": "A", "distance_to_the_next_valence_band_eV": 0.63}, "ground_state": {"method": "r²SCAN+rVV10", "program": "dft", "energy_above_hull_meV_per_atom": 68, "magnetic_order": "none"}, "run_times": {"this_property": ["r²SCAN+rVV10 single point with band energies, 7 runs (4 atoms, 108 k-points): from 6 s (bands at 1 k-point) to 20 s (bands at 320 k-points) on 4 vCPUs (Intel Xeon), summing to 91 s.", "BoltzTraP2, band interpolation and Boltzmann transport (4 atoms, 2 bands, 497 irreducible k-points): 43 s on 4 vCPUs (AMD EPYC).", "Together these used 8.9 vCPU-minutes."]}}